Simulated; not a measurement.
{"series": "Core levels of monoclinic HfO₂(-111)", "what_changes": "how the surface is ended", "about": "These values are gathered from the members' own records, and the series may have further members that aren't given here. A pair of members is compared in the methods that have both. The methods disagree on it if two put it in opposite orders, each by more than any stated margin, and it's otherwise too close to tell if one is within that margin. Signs are counted likewise. A percentage is null where the mean size is within the margin. Agreement between methods doesn't show that they're right.", "quantities": [{"quantity": "shift from the substrate's own line, of a top atom of the substrate's anion, in eV", "methods_and_checks": ["Plane-wave PAW DFT in VASP 6.6.1, as the difference of total energies with and without a core hole, corrected on a surface for the hole's periodic images. Each functional takes the same structure, which r²SCAN+rVV10 in our DFT code relaxed, mostly from a learned potential's proposal. Each element's binding energies are tied to one measured line, so the functionals' agreement on their size shows little, and it's their changes between members that test them. The runs have a frozen core, and on our test molecules r²SCAN's 2p shifts of Al, Si, P and S were on average 6 to 7% larger than all-electron PySCF's, by up to 0.6 eV, and some metals' were off by as large a share or more. A small shift whose initial- and final-state parts nearly cancel can be off by a larger one. A member with unlike atoms of an element gives the sort that its note names. Unless the quantity names an element, that atom can be of another element from one member to the next, as the one that binds comes first. Outside metals each face has its own zero, its vacuum level, so a change of binding energy between faces includes that of their potentials, and spectra wouldn't show it as it stands. Members can differ in their site and coverage, and their own records have the known errors."], "members": [{"member": "bare monoclinic HfO₂(-111)", "note": "1s of O bonded to 2 Hf; its sort is unchecked against measurements", "r²SCAN": -1.13, "HSE06": -1.18, "PBEsol": -1.08}, {"member": "chlorinated monoclinic HfO₂(-111), with 2.3 terminal Cl and 6.9 bridging Cl per nm²", "note": "1s of O bonded to 3 Hf; its sort is unchecked against measurements", "r²SCAN": -0.34, "HSE06": -0.33, "PBEsol": -0.33}, {"member": "fluorinated monoclinic HfO₂(-111), with 18.3 F per nm²", "note": "1s of O bonded to 3 Hf; its sort is unchecked against measurements", "r²SCAN": 0.56, "HSE06": 0.57, "PBEsol": 0.53}, {"member": "hydroxylated monoclinic HfO₂(-111), with 2.3 terminal OH and 2.3 bridging OH per nm²", "note": "1s of O bonded to H and Hf; its sort is unchecked against measurements", "r²SCAN": 0.75, "HSE06": 0.73, "PBEsol": 0.67}, {"member": "hydroxylated monoclinic HfO₂(-111), with 2.3 terminal OH, 2.3 bridging OH and 2.3 H₂O per nm²", "note": "1s of O bonded to 2 H and Hf; its sort is unchecked against measurements", "r²SCAN": 3.24, "HSE06": 3.27, "PBEsol": 3.0}], "agreement": {"margin": 0.1, "all methods": {"on_each_member's_sign": {"agree": 5, "disagree": 0}, "on_each_pair's_order": {"agree": 10, "disagree": 0}}, "HSE06 against r²SCAN": {"on_each_member's_sign": {"agree": 5, "disagree": 0}, "on_each_pair's_order": {"agree": 10, "disagree": 0}, "mean_difference": -0.004, "mean_absolute_difference_as_percent_of_the_mean_size": 2.0, "mean_absolute_difference_in_changes_between_members_as_percent_of_their_mean_size": 1.9}, "PBEsol against r²SCAN": {"on_each_member's_sign": {"agree": 5, "disagree": 0}, "on_each_pair's_order": {"agree": 10, "disagree": 0}, "mean_difference": -0.058, "mean_absolute_difference_as_percent_of_the_mean_size": 6.8, "mean_absolute_difference_in_changes_between_members_as_percent_of_their_mean_size": 6.8}}}, {"quantity": "shift from the substrate's own line, of a top atom of the substrate's cation, metal or semiconductor, in eV", "methods_and_checks": ["Plane-wave PAW DFT in VASP 6.6.1, as the difference of total energies with and without a core hole, corrected on a surface for the hole's periodic images. Each functional takes the same structure, which r²SCAN+rVV10 in our DFT code relaxed, mostly from a learned potential's proposal. Each element's binding energies are tied to one measured line, so the functionals' agreement on their size shows little, and it's their changes between members that test them. The runs have a frozen core, and on our test molecules r²SCAN's 2p shifts of Al, Si, P and S were on average 6 to 7% larger than all-electron PySCF's, by up to 0.6 eV, and some metals' were off by as large a share or more. A small shift whose initial- and final-state parts nearly cancel can be off by a larger one. A member with unlike atoms of an element gives the sort that its note names. Unless the quantity names an element, that atom can be of another element from one member to the next, as the one that binds comes first. Outside metals each face has its own zero, its vacuum level, so a change of binding energy between faces includes that of their potentials, and spectra wouldn't show it as it stands. Members can differ in their site and coverage, and their own records have the known errors."], "members": [{"member": "bare monoclinic HfO₂(-111)", "note": "4f7/2 of Hf bonded to 6 O; its sort is unchecked against measurements", "r²SCAN": 0.1, "HSE06": 0.12, "PBEsol": 0.11}, {"member": "chlorinated monoclinic HfO₂(-111), with 2.3 terminal Cl and 6.9 bridging Cl per nm²", "note": "4f7/2 of Hf bonded to 4 O and 3 Cl; its sort is unchecked against measurements", "r²SCAN": 0.15, "HSE06": 0.15, "PBEsol": 0.14}, {"member": "fluorinated monoclinic HfO₂(-111), with 18.3 F per nm²", "note": "4f7/2 of Hf bonded to 5 F and 3 O; its sort is unchecked against measurements", "r²SCAN": 0.79, "HSE06": 0.81, "PBEsol": 0.76}, {"member": "hydroxylated monoclinic HfO₂(-111), with 2.3 terminal OH and 2.3 bridging OH per nm²", "note": "4f7/2 of Hf bonded to 7 O; the mean of 3 at -0.05 and 3 at 0.27 in r²SCAN; its sort is unchecked against measurements", "r²SCAN": 0.11, "HSE06": 0.11, "PBEsol": 0.1}, {"member": "hydroxylated monoclinic HfO₂(-111), with 2.3 terminal OH, 2.3 bridging OH and 2.3 H₂O per nm²", "note": "4f7/2 of Hf bonded to 6 O; its sort is unchecked against measurements", "r²SCAN": 0.27, "HSE06": 0.3, "PBEsol": 0.27}], "agreement": {"margin": 0.1, "all methods": {"on_each_member's_sign": {"agree": 3, "disagree": 0, "too_close_to_tell": 2}, "on_each_pair's_order": {"agree": 7, "disagree": 0, "too_close_to_tell": 3}}, "HSE06 against r²SCAN": {"on_each_member's_sign": {"agree": 4, "disagree": 0, "too_close_to_tell": 1}, "on_each_pair's_order": {"agree": 7, "disagree": 0, "too_close_to_tell": 3}, "mean_difference": 0.014, "mean_absolute_difference_as_percent_of_the_mean_size": 4.9, "mean_absolute_difference_in_changes_between_members_as_percent_of_their_mean_size": 5.2}, "PBEsol against r²SCAN": {"on_each_member's_sign": {"agree": 3, "disagree": 0, "too_close_to_tell": 2}, "on_each_pair's_order": {"agree": 7, "disagree": 0, "too_close_to_tell": 3}, "mean_difference": -0.008, "mean_absolute_difference_as_percent_of_the_mean_size": 4.2, "mean_absolute_difference_in_changes_between_members_as_percent_of_their_mean_size": 5.8}}}]}